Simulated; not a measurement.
{"formula": "ZrCr3Ge2", "space_group": "P6_3/mmc", "property": "electric field gradients and quadrupole couplings", "method": {"name": "r²SCAN", "program": "dft", "known_error": "In our tests on 74 crystals, none a known magnet or with a U, 83 quadrupole couplings lay typically 10% from the measured ones, but small ones can be far off, and in four salts with nearly degenerate d orbitals Fe's Mössbauer splittings were mostly 1.6 to 3 times too large."}, "notes": ["The gradients are for atoms at rest. Vzz is the tensor's principal value of largest size. A coupling is the size of eQVzz/h, for the isotope's tabulated quadrupole moment Q (Stone, IAEA, INDC(NDS)-0833, 2021). A site's number counts its element's sites in the structure's order.", "The gradients are those of the magnetic state, whose order, uneven filling of the orbitals or slight distortion can give a site a gradient or an asymmetry that the structure's symmetry forbids. Where it makes a site's atoms differ, the largest is given. An NQR line leaves out the hyperfine field of that order, which would split it.", "The remaining notes are on the crystal's structure and ground state.", "r²SCAN puts the magnetic metals Cr, Fe and Co too low in energy beside many of their compounds, so one that has been made can seem unstable, most of all where that element is among its competing phases.", "r²SCAN can give a metal moments that are too large, or that the real one lacks, and can choose the wrong order.", "r²SCAN's large moments on Cr made several metals' volumes over 5% too large in our tests."], "caution": "Some of these results are doubtful; see the notes after them.", "values": {"sites": {"Zr": {"Vzz_1e21_V_per_m2": -4.23, "asymmetry": 0.0, "isotope": "91Zr", "quadrupole_coupling_size_MHz": 18.0, "highest_NQR_line_MHz": 5.4}, "Cr1": {"Vzz_1e21_V_per_m2": 3.21, "asymmetry": 0.0, "Vzz_axis": "along c", "isotope": "53Cr", "quadrupole_coupling_size_MHz": 11.6, "highest_NQR_line_MHz": 5.82}, "Cr2": {"Vzz_1e21_V_per_m2": 1.25, "asymmetry": 0.0, "Vzz_axis": "along c (towards a neighbouring Ge)", "isotope": "53Cr", "quadrupole_coupling_size_MHz": 4.54, "highest_NQR_line_MHz": 2.27}, "Ge": {"Vzz_1e21_V_per_m2": 4.94, "asymmetry": 0.0, "isotope": "73Ge", "quadrupole_coupling_size_MHz": 23.4, "highest_NQR_line_MHz": 3.9}}}, "structure": {"cell": {"a": 4.112, "c": 12.822}, "sites": [["Zr", "2b", 0, 0, 0.25], ["Cr", "2a", 0, 0, 0], ["Cr", "4f", "1/3", "2/3", 0.0707], ["Ge", "4f", "1/3", "2/3", 0.6301]], "relaxed_in": "r²SCAN", "starting_structure": "a guess, made by putting other elements into a known structure and scaling its cell"}, "ground_state": {"method": "r²SCAN", "program": "dft", "energy_above_hull_meV_per_atom": 91, "magnetic_order": "ferrimagnetic"}, "notes_on_the_results": {"notes": ["By Löwdin's projections, Cr1's d orbitals hold 5.04 electrons, and dxy + dx²−y² − (dxz + dyz)/2 − dz² is +0.08, with z along the axis of Vzz; Cr2's d orbitals hold 5.18 electrons, and dxy + dx²−y² − (dxz + dyz)/2 − dz² is 0.00, with z along the axis of Vzz. These counts move charge from anions to cations, so they compare only between sites with like neighbours, and to about 0.03 electron. A positive imbalance makes Vzz more positive, but uneven p orbitals, which aren't counted, often outweigh it.", "At Zr and Ge, a coarser mesh of k-points may change the gradient by up to a quarter, or by 0.04 × 10²¹ V/m² where it is small."]}, "run_times": {"this_property": ["r²SCAN single point with electric field gradients, 2 runs (12 atoms, spin-polarised): 19 s (576 k-points) and 39 s (1,280 k-points) on 16 vCPUs (AMD EPYC).", "r²SCAN single point (12 atoms, 576 k-points, spin-polarised): 30 s on 16 vCPUs (AMD EPYC).", "Together these used 23 vCPU-minutes."]}}